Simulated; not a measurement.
{"formula": "Bi2Fe2Al2O9", "space_group": "Pbam", "property": "effective masses", "method": {"name": "r²SCAN+U without spin–orbit coupling or phonons, as the bare bands' conductivity masses, averaged over each edge's carriers at 300 K", "program": "The DFT code and BoltzTraP2 26.3.1"}, "notes": ["A carrier's mass is the harmonic mean over directions.", "The distance to the next band is the least at one k-point, among the states within 0.1 eV of the edge.", "Spin–orbit coupling on its heavy atoms can change the masses markedly.", "The moments are held in their order, which a real crystal may have lost at 300 K. Another order, even of nearly the same energy, can halve or double a heavy mass.", "These masses can depend strongly on the U, and with the same U two codes differed by a quarter in one of our tests. Real carriers in such a crystal may hop as small polarons, which are left out.", "The remaining notes are on the crystal's structure and ground state.", "In our tests on oxides, the gap in r²SCAN with a U missed measured ones by 0.5 eV on average, and was about as often too wide as too narrow.", "With spin–orbit coupling a gap in r²SCAN+U is usually too narrow, so it needn't be nearer the real one than the gap without.", "r²SCAN+U can choose the wrong magnetic order, or give one to a crystal that really has none."], "caution": "Some of these results are doubtful; see the notes after them.", "values": {"electron_mass_mₑ": 9.2, "electron_masses_by_direction_mₑ": {"along b": 5.9, "along a": 12, "along c": 14}, "electron_density_of_states_mass_mₑ": 6.5, "effective_density_of_conduction_states_at_300_K_per_cm3": 4.1e+20, "distance_to_the_next_conduction_band_of_its_spin_eV": 0.0, "hole_mass_mₑ": 6.1, "hole_masses_by_direction_mₑ": {"along a": 4.3, "along b": 5.4, "along c": 13}, "hole_density_of_states_mass_mₑ": 8.5, "effective_density_of_valence_states_at_300_K_per_cm3": 6.2e+20, "distance_to_the_next_valence_band_of_its_spin_eV": 0.0}, "structure": {"cell": {"a": 7.912, "b": 8.279, "c": 5.814}, "sites": [["Bi", "4g", 0.1703, 0.335, 0], ["Fe", "4h", 0.1521, 0.6663, 0.5], ["Al", "4e", 0, 0, 0.2565], ["O", "2d", 0, 0.5, 0.5], ["O", "4g", 0.1397, 0.0748, 0], ["O", "4h", 0.1255, 0.0908, 0.5], ["O", "8i", 0.1318, 0.8054, 0.2416]], "relaxed_in": "r²SCAN+U (U = 2.5 eV on Fe)", "starting_structure": "a calculated one from the Alexandria database"}, "ground_state": {"method": "r²SCAN+U", "program": "dft", "energy_above_hull_meV_per_atom": 17, "magnetic_order": "antiferromagnetic"}, "notes_on_the_results": {"notes": ["The magnetic cell is twice as large as the crystal's primitive cell. That folds the bands, so the next band can be the same one, brought from another wavevector.", "The remaining notes are on the crystal's structure and ground state.", "The ground state's band edges weren't searched for again with spin–orbit coupling, so its gap with that may be too wide."], "on_the_method": {"known_error": "We have no test on magnets or on bands as narrow as its electrons' and holes', whose masses depend strongly on the functional and the U, and whose real carriers often hop as small polarons."}}, "run_times": {"this_property": ["r²SCAN+U single point with band energies, 10 runs (60 atoms, 72 k-points, spin-polarised): from 48 s (bands at 1 k-point) to 9.8 min (bands at 160 k-points) on 16 vCPUs (Intel Xeon), summing to 42 min.", "BoltzTraP2, band interpolation and Boltzmann transport (60 atoms, 52 bands, 369 irreducible k-points): 14 s on 4 vCPUs (AMD EPYC).", "Together these used 11 vCPU-hours."]}}